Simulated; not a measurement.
{"formula": "MnCo2", "space_group": "P-3m1", "property": "phonon spectrum", "method": {"name": "harmonic phonons by finite displacements in r²SCAN", "program": "The DFT code for the forces and phonopy 4.13 for the interpolation, with our own scripts for the force constants and sums", "known_error": "In our tests on crystals that r²SCAN makes magnetic metals, the highest optical frequency at Γ, without any longitudinal shift, was typically 4% from the measured one and at worst 19% (12 crystals), but it gave a stable ferromagnet (hcp Co) a large imaginary mode in two programs."}, "notes": ["The force constants are from frozen waves at 14 distinct wavevectors, on a superlattice that is at least 14 Å across.", "The electrons are smeared by 0.15 eV, which weakens any anomaly that comes from the Fermi surface.", "The sums over the modes are given whether or not the crystal survives to each temperature, and leave out anharmonicity, thermal expansion, the electrons' part and the spins' part.", "The k-points can move a metal's low modes far: in our tests a denser mesh raised one by half in one metal, and made a large imaginary one real in another.", "An instability that the Fermi surface causes between the calculated wavevectors could be missed, as could a weak one to a uniform strain.", "The Debye temperature is that of a Debye spectrum with the same mean frequency, and can lie far from the usual one, which rests on the sound waves.", "The dispersion's lines are in the reciprocal axes of the conventional cell, and run from Γ up to the wave that doubles the primitive cell. A point with * is interpolated, which is least sure for the lowest branches, and can make a real mode imaginary.", "The remaining notes are on the crystal's structure and ground state.", "r²SCAN puts the magnetic metals Cr, Fe and Co too low in energy beside many of their compounds, so one that has been made can seem unstable, most of all where that element is among its competing phases.", "r²SCAN can give a metal moments that are too large, or that the real one lacks, and can choose the wrong order.", "r²SCAN's large moments on Mn made several metals' volumes over 5% too large in our tests."], "caution": "The crystal's structure or ground state is in some doubt; see the notes after the results.", "values": {"has_imaginary_modes": false, "highest_frequency_cm-1": 351, "optical_frequencies_at_gamma_cm-1": [199, 200, 244, 244, 271, 271], "frequencies_at_zone_boundary_cm-1": {"M": [137, 146, 158, 161, 184, 205, 226, 254, 292], "L": [145, 158, 201, 223, 232, 246, 264, 276, 351], "A": [166, 166, 192, 192, 217, 220, 258, 258, 342]}, "dispersion_cm-1": {"(ζ, 0, 0)": {"ζ = 0": [0, 0, 0, 199, 200, 244, 244, 271, 271], "ζ = 1/8*": [36, 43, 75, 195, 196, 238, 239, 271, 274], "ζ = 1/4*": [73, 87, 142, 184, 187, 224, 226, 268, 282], "ζ = 3/8*": [109, 130, 165, 169, 197, 205, 214, 262, 289], "ζ = 1/2": [137, 146, 158, 161, 184, 205, 226, 254, 292]}, "(ζ, ζ, 0)": {"ζ = 0": [0, 0, 0, 199, 200, 244, 244, 271, 271], "ζ = 1/6": [71, 111, 159, 181, 182, 215, 224, 275, 279], "ζ = 1/4*": [105, 150, 152, 163, 191, 214, 222, 274, 279], "ζ = 1/3": [127, 127, 146, 178, 178, 211, 246, 274, 274], "ζ = 1/2": [137, 146, 158, 161, 184, 205, 226, 254, 292]}, "(0, 0, ζ)": {"ζ = 0": [0, 0, 0, 199, 200, 244, 244, 271, 271], "ζ = 1/8*": [48, 48, 99, 200, 225, 240, 240, 270, 270], "ζ = 1/4*": [96, 96, 171, 212, 228, 228, 265, 265, 277], "ζ = 3/8*": [139, 139, 207, 209, 209, 221, 260, 260, 323], "ζ = 1/2": [166, 166, 192, 192, 217, 220, 258, 258, 342]}}, "density_of_states": {"bin_width_cm-1": 20, "percent_of_modes": [0, 0, 0, 1, 2, 3, 5, 10, 8, 13, 12, 14, 5, 18, 4, 1, 2, 2]}, "mean_frequency_cm-1": 213, "mean_frequency_by_element_cm-1": {"Mn": 230, "Co": 204}, "debye_temperature_of_the_mean_frequency_K": 408, "widest_gap_cm-1": 0, "zero_point_energy_meV_per_atom": 39.6, "vibrational_free_energy_meV_per_atom": {"50 K": 39, "100 K": 38, "200 K": 25, "298 K": 2, "600 K": -110, "1000 K": -317}, "vibrational_entropy_J_per_K_mol_atoms": {"50 K": 1.1, "100 K": 6.2, "200 K": 17.9, "298 K": 26.5, "600 K": 43.1, "1000 K": 55.7}, "isochoric_heat_capacity_J_per_K_mol_atoms": {"50 K": 3.3, "100 K": 12.3, "200 K": 20.4, "298 K": 22.7, "600 K": 24.4, "1000 K": 24.7}, "isochoric_specific_heat_at_298_K_J_per_g_K": 0.395, "mean_on_site_force_constant_N_per_m": {"Mn": 187, "Co": 153}, "rms_displacement_along_one_axis_at_298_K_Å": {"Mn": 0.065, "Co": 0.066}, "rms_displacement_along_one_axis_at_0_K_Å": {"Mn": 0.039, "Co": 0.039}, "rms_displacement_by_axis_at_298_K_Å": {"Mn": {"c": 0.058, "perpendicular to c": 0.068}, "Co": {"c": 0.069, "perpendicular to c": 0.065}}}, "structure": {"cell": {"a": 4.022, "c": 2.535}, "sites": [["Mn", "1a", 0, 0, 0], ["Co", "2d", "1/3", "2/3", 0.3563]], "relaxed_in": "r²SCAN", "starting_structure": "a calculated one from the Alexandria database"}, "ground_state": {"method": "r²SCAN", "program": "dft", "energy_above_hull_meV_per_atom": 108, "magnetic_order": "ferromagnetic"}, "notes_on_the_results": {"notes": ["The zone's boundary is listed only where a wave doubles the cell. The softest mode there has 100% of its kinetic energy on Co, and moves the atoms mostly along c. Co moves furthest.", "The spectrum has no gap wider than 6 cm⁻¹.", "The forces are those of its calculated ferromagnetic order at 0 K.", "The remaining notes are on the crystal's structure and ground state.", "The crystal lies 108 meV per atom above another structure of this formula, one from our own calculations in space group Cmmm."]}, "run_times": {"this_property": ["r²SCAN single point (3 atoms, 4,608 k-points, spin-polarised): 52 s on 4 vCPUs (Intel Xeon).", "r²SCAN single point, 48 runs (spin-polarised): from 19 s (3 atoms, 4,608 k-points) to 8.8 min (18 atoms, 768 k-points) on 16 vCPUs, summing to 2.4 h.", "phonopy, phonon spectrum and thermal properties from given force constants (3 atoms): 1 s on 4 vCPUs (Intel Xeon).", "phonopy, phonon density of states from given force constants (3 atoms): 1 s on 4 vCPUs (Intel Xeon).", "phonopy, phonon dispersion from given force constants (3 atoms): 1 s on 4 vCPUs (Intel Xeon).", "Together these used 39 vCPU-hours."]}}